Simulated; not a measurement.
{"formula": "BaSb2O6", "space_group": "Fddd", "property": "relaxed structure and formation energy", "method": {"name": "r²SCAN", "program": "dft", "known_error": "On oxides and halides in our tests, it missed measured formation enthalpies by 0.07 eV per atom and volumes by 1% on average. Its competing phases and elements may have used any of our builds. Put on one zero, their energies agreed within 0.13 meV per atom in nine of ten, but about one magnetic run in fifty ended in another state."}, "notes": ["A learned potential took the relaxation's first steps, and DFT finished it. No distortion of lower symmetry was looked for, except any that an order of spins or orbitals brings, so the crystal may be unstable against one.", "The values with spin–orbit coupling rest on a further run, with no atom moved. All the others leave it out.", "The hull is built from a list of measured and predicted phases of these elements, in the same method. Most of those were relaxed by a learned potential and then loosely by DFT, which in a few left the potential's cell as it was.", "A label such as O1 counts that element's sites, in the structure's order.", "The formation energy is relative to bcc Ba, rhombohedral Sb and O₂ molecules.", "The gap in r²SCAN is typically 20 to 30% too narrow, by our tests."], "values": {"formation_energy_eV_per_atom": -2.025, "energy_above_hull_meV_per_atom": 51, "cohesive_energy_eV_per_atom": 4.71, "band_gap_eV": 3.17, "gap_is_direct": true, "least_direct_gap_eV": 3.17, "density_g_per_cm3": 5.69, "volume_Å3_per_atom": 15.47, "magnetic_order": "none", "formation_energy_with_spin_orbit_eV_per_atom": -2.016, "band_gap_with_spin_orbit_eV": 3.17, "least_direct_gap_with_spin_orbit_eV": 3.17, "dimensions_of_bonding": 3, "is_polar": false, "nearest_neighbours_Å": {"Sb–O": 1.99, "Ba–O": 2.6}, "neighbours": {"Ba": "6 O (2 at 2.60 and 4 at 2.72 Å) [BaO₆ octahedron, angles 84 to 96°; 4 more O at 3.53 Å]", "Sb": "6 O (2 at 1.99, 2 at 2.01 and 2 at 2.02 Å) [SbO₆ octahedron, angles 77 to 107°]", "O1": "2 Sb at 1.99 Å (103° apart) and 1 Ba at 2.60 Å", "O2": "2 Sb at 2.01 and 2.02 Å (102° apart) and 1 Ba at 2.72 Å"}, "shortest_distances_of_other_pairs_Å": {"Sb–Sb": 3.12}, "lowest_mixture_of_other_formulas": [{"formula": "Ba2Sb2O7", "space_group": "Imma", "share_of_atoms": 0.611, "formation_energy_eV_per_atom": -2.243, "structure_is_from": "the Materials Project"}, {"formula": "Sb2O5", "space_group": "C2/c", "share_of_atoms": 0.389, "formation_energy_eV_per_atom": -1.415}], "energy_above_that_mixture_meV_per_atom": -104}, "measured": ["Measured on BaSb2O6 (P-31m): volume 15.59 Å³/atom (294 K, diffraction)."], "structure": {"origin_choice": 2, "cell": {"a": 7.673, "b": 7.904, "c": 18.361}, "sites": [["Ba", "8a", 0.125, 0.125, 0.125], ["Sb", "16g", 0.125, 0.125, 0.5399], ["O", "16e", 0.4635, 0.125, 0.125], ["O", "32h", 0.0871, 0.3761, 0.0252]], "relaxed_in": "r²SCAN", "before_relaxation": {"source": "a guess, made by putting other elements into another crystal's structure, and relaxing or resizing it with learned potentials", "space_group": "Fddd", "origin_choice": 2, "cell": {"a": 7.694, "b": 7.863, "c": 18.468}, "sites": [["Ba", "8a", 0.125, 0.125, 0.125], ["Sb", "16g", 0.125, 0.125, 0.5402], ["O", "16e", 0.4634, 0.125, 0.125], ["O", "32h", 0.0859, 0.3744, 0.0252]]}}, "notes_on_the_results": {"notes": ["Through its 6 O, Ba shares corners with 12 Sb. Through its 6 O, Sb shares edges with 3 Sb, and corners with 6 Ba.", "The crystal lies 51 meV per atom above another structure of this formula, a measured one (COD 2009658) in space group P-31m. That structure has a formation energy of −2.075 eV per atom and 15.8 Å³ per atom, and is listed with 9 atoms in its primitive cell. On its own mesh of k-points, that structure's gap is 3.8 eV in r²SCAN.", "The relaxed crystal is itself among the listed phases, one built by analogy with a form of BaAs₂O₆.", "No moments survive from a start with parallel spins.", "The band gap is direct, at Γ."]}, "run_times": {"relaxation_and_ground_state": ["The learned potential PET-MAD, first guess at the structure, which DFT may not use (18 atoms): 11 s on 4 vCPUs (AMD EPYC).", "r²SCAN single point, 3 runs (18 atoms): from 8 s (32 k-points) to 22 s (147 k-points) on 4 vCPUs (AMD EPYC), summing to 49 s.", "r²SCAN relaxation (18 atoms, 32 k-points, 5 steps): 16 s on 4 vCPUs (AMD EPYC).", "r²SCAN single point with band energies (18 atoms, 32 k-points, bands at 73 k-points): 9 s on 16 vCPUs (AMD EPYC).", "r²SCAN single point with band energies (18 atoms, 32 k-points, bands at 4 k-points): 9 s on 4 vCPUs (AMD EPYC).", "r²SCAN+SOC single point with band energies (18 atoms, 32 k-points, bands at 10 k-points): 13 s on 16 vCPUs (AMD EPYC).", "Together these used 12 vCPU-minutes."]}}